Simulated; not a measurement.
{"formula": "RaBiBS4", "space_group": "C2/m", "property": "relaxed structure and formation energy", "method": {"name": "r²SCAN+rVV10", "program": "dft", "known_error": "On compounds with a large volume per atom in our tests, it missed measured formation enthalpies by 0.06 eV per atom and volumes by 1.7% on average."}, "notes": ["A learned potential took the relaxation's first steps, and DFT finished it. No distortion of lower symmetry was looked for, except any that an order of spins or orbitals brings, so the crystal may be unstable against one.", "The values with spin–orbit coupling rest on a further run, with no atom moved. All the others leave it out. In our tests on four compounds of Pb, formation energies lay 0.12 eV per atom below measured enthalpies on average without the coupling, and 0.03 below with it.", "The hull is built from a list of measured and predicted phases of these elements, in the same method. Most of those were relaxed by a learned potential and then loosely by DFT, which in a few left the potential's cell as it was.", "Without spin–orbit coupling, which lowers free atoms of Tl, Pb, Bi and Po, the cohesive energy is too high.", "A label such as S1 counts that element's sites, in the structure's order.", "Our list of phases has no other structure of this formula, so none was compared.", "Nearly all the compounds of Ra from which the hull is built are copies of like elements' compounds, so a missing competing phase is likelier than usual.", "Radium has no stable isotope, so this crystal is radioactive.", "Without spin–orbit coupling, the gap in r²SCAN+rVV10 of a compound of Pb, Bi or Po can be far wider than the real one, as it is in PbTe and Bi₂Te₃.", "With spin–orbit coupling a gap in r²SCAN+rVV10 is usually too narrow, so it needn't be nearer the real one than the gap without."], "values": {"formation_energy_eV_per_atom": -1.099, "energy_above_hull_meV_per_atom": 0, "cohesive_energy_eV_per_atom": 4.36, "band_gap_eV": 2.3, "gap_is_direct": false, "least_direct_gap_eV": 2.45, "density_g_per_cm3": 5.29, "volume_Å3_per_atom": 25.75, "magnetic_order": "none", "formation_energy_with_spin_orbit_eV_per_atom": -1.059, "band_gap_with_spin_orbit_eV": 1.97, "least_direct_gap_with_spin_orbit_eV": 2.2, "dimensions_of_bonding": 3, "is_polar": false, "nearest_neighbours_Å": {"B–S": 1.79, "Bi–S": 2.51, "Ra–S": 3.27}, "neighbours": {"Ra": "9 S at 3.27 to 3.46 Å", "Bi": "5 S (1 at 2.51, 2 at 2.71 and 2 at 3.18 Å) [3 more S at 3.63 to 3.69 Å]", "B": "3 S (1 at 1.79 and 2 at 1.81 Å)", "S1": "1 B at 1.79 Å, 2 Bi at 3.18 Å and 2 Ra at 3.27 and 3.31 Å", "S2": "1 Bi at 2.51 Å and 3 Ra (2 at 3.34 and 1 at 3.37 Å)", "S3": "1 B at 1.81 Å, 1 Bi at 2.71 Å (B–S–Bi 95°) and 2 Ra at 3.40 and 3.46 Å"}, "shortest_distances_of_other_pairs_Å": {"Bi–B": 3.39, "Bi–Bi": 3.92}, "lowest_mixture_of_other_formulas": [{"formula": "RaB2S4", "space_group": "Cc", "share_of_atoms": 0.5, "formation_energy_eV_per_atom": -1.142, "structure_is_by_analogy": true}, {"formula": "RaBi2S4", "space_group": "P-6", "share_of_atoms": 0.5, "formation_energy_eV_per_atom": -1.05, "structure_is_by_analogy": true}], "energy_above_that_mixture_meV_per_atom": -3}, "structure": {"cell": {"a": 15.246, "b": 6.275, "c": 7.679, "beta": 101}, "sites": [["Ra", "4i", 0.1821, 0, 0.194], ["Bi", "4i", 0.4561, 0, 0.2431], ["B", "4i", 0.1016, 0, 0.6529], ["S", "4i", 0.0334, 0, 0.8185], ["S", "4i", 0.346, 0, 0.9548], ["S", "8j", 0.1362, 0.2489, 0.5685]], "relaxed_in": "r²SCAN+rVV10", "before_relaxation": {"source": "a guess, made by putting other elements into another crystal's structure, with its cell estimated from like compounds, by learned potentials and a fit to DFT's volumes", "space_group": "C2/m", "cell": {"a": 15.713, "b": 6.281, "c": 7.781, "beta": 99.58}, "sites": [["Ra", "4i", 0.1793, 0, 0.1792], ["Bi", "4i", 0.4525, 0, 0.2444], ["B", "4i", 0.1011, 0, 0.653], ["S", "4i", 0.0314, 0, 0.8143], ["S", "4i", 0.3468, 0, 0.9625], ["S", "8j", 0.137, 0.2479, 0.5713]]}}, "notes_on_the_results": {"notes": ["Through its 9 S, Ra shares a face with 1 Bi, edges with 5 Ra, 2 Bi and 1 B, and corners with 2 Ra, 4 Bi and 4 B. Through its 5 S, Bi shares a face with 1 Ra, edges with 2 Ra and 2 B, and corners with 4 Ra and 2 Bi (Bi–S–Bi 161°). Through its 3 S, B shares edges with 1 Ra and 2 Bi, and corners with 4 Ra.", "The formation energy is relative to bcc Ra, rhombohedral Bi, α-rhombohedral B and orthorhombic S₈.", "The relaxed crystal is itself among the listed phases, one built by analogy with a form of BaBiBS₄.", "No moments survive from a start with parallel spins.", "The band gap is indirect, from the zone-boundary point k = (1, 0, 0) to the zone-boundary point k = (0.5, 0.5, −0.5). The least direct gap lies at the zone-boundary point k = (1, 0, 0). Here k is in the reciprocal axes of the conventional cell."]}, "run_times": {"relaxation_and_ground_state": ["The learned potential PET-MAD, first guess at the structure, which DFT may not use (14 atoms): 11 s on 4 vCPUs (AMD EPYC).", "r²SCAN+rVV10 single point, 2 runs (14 atoms): 33 s (24 k-points) and 1.7 min (30 k-points, spin-polarised) on 4 vCPUs (Intel Xeon).", "r²SCAN+rVV10 single point (14 atoms, 96 k-points): 15 s on 16 vCPUs (Intel Xeon).", "r²SCAN+rVV10 relaxation (14 atoms, 30 k-points, 10 steps): 1.9 min on 16 vCPUs (Intel Xeon).", "r²SCAN+rVV10 single point with band energies, 3 runs (14 atoms, 30 k-points): from 13 s (bands at 25 k-points) to 20 s (bands at 53 k-points) on 16 vCPUs (Intel Xeon), summing to 49 s.", "r²SCAN+rVV10+SOC single point with band energies, 2 runs (14 atoms, 24 k-points): 64 s (bands at 10 k-points) and 10 min (with a search for the band edges over many further k-points) on 16 vCPUs (Intel Xeon).", "Together these used 3.9 vCPU-hours."]}}